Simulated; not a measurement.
{"formula": "YPSe3S", "space_group": "P-1", "property": "one free layer's structure and bands, and the energy to peel it off the crystal", "method": {"name": "r²SCAN+rVV10, with HSE06 for the gap that is marked so", "program": "dft", "known_error": "In our tests its exfoliation energies lay within the wide scatter of measurements for three crystals and 35% under the one measurement for a fourth, the gaps of 11 monolayers were on average a fifth narrower than tunnelling spectra give on a substrate (which itself narrows them), and the ionisation energies of three dichalcogenides were within 0.15 eV of the usual values on a substrate, so that with the narrow gaps their affinities came out 0.4 to 0.6 eV too large, while wide-gap BN's ionisation energy was 1.5 eV too small. Those tests were all without HSE06."}, "notes": ["Here k is in the reciprocal vectors of the layer's cell.", "The layer's values leave out spin–orbit coupling.", "The shortest contact between the crystal's layers is Se–Se.", "The layer was relaxed with about 14 Å of vacuum between its images, keeping its symmetry, and wasn't tested for distortions or unstable vibrations. Its cell is converged to about 0.3% by its stress, with any steps made between relaxations in fixed cells.", "The space group and the ground state are the bulk crystal's, as are the sizes of the errors in the later notes, though their warnings about the method hold for the layer too.", "The remaining notes are on the crystal's structure and ground state.", "The gap in r²SCAN+rVV10 is typically 20 to 30% too narrow, by our tests."], "caution": "Some of these results are doubtful; see the notes after them.", "structure": {"free_layer": {"layer_group_in_its_standard_setting": "p-1", "cell": {"a": 6.539, "b": 6.686, "gamma": 95.07}, "columns": ["element", "x", "y", "height_Å"], "atoms": [["Y", 0.2073, 0.7852, -0.432], ["Y", 0.7927, 0.2148, 0.432], ["P", 0.7108, 0.7521, -1.483], ["P", 0.2892, 0.2479, 1.483], ["Se", 0.4467, 0.743, -2.779], ["Se", 0.9034, 0.4993, -1.793], ["Se", 0.3801, 0.2315, -0.66], ["Se", 0.6199, 0.7685, 0.66], ["Se", 0.0965, 0.5008, 1.793], ["Se", 0.5533, 0.257, 2.779], ["S", 0.9199, 0.9972, -1.795], ["S", 0.0801, 0.0028, 1.795]], "relaxed_in": "r²SCAN+rVV10"}, "bulk_crystal": {"cell": {"a": 6.57, "b": 6.746, "c": 7.033, "alpha": 87.66, "beta": 87.79, "gamma": 84.62}, "sites": [["Y", "2i", 0.2059, 0.2075, 0.0619], ["P", "2i", 0.2987, 0.7579, 0.7956], ["Se", "2i", 0.104, 0.5129, 0.7518], ["Se", "2i", 0.3791, 0.7676, 0.1005], ["Se", "2i", 0.4315, 0.2573, 0.3902], ["S", "2i", 0.0945, 0.0055, 0.7461]], "relaxed_in": "r²SCAN+rVV10", "starting_structure": "a calculated one from the Open Quantum Materials Database"}}, "values": {"exfoliation_energy_meV_per_Å2": 15.4, "exfoliation_energy_meV_per_atom": 57, "layer_band_gap_eV": 2.05, "layer_gap_is_direct": null, "layer_least_direct_gap_eV": 2.15, "layer_least_direct_gap_at": "k = (0.5, 0)", "layer_band_gap_hse06_eV": 2.66, "layer_ionisation_energy_eV": 6.39, "layer_electron_affinity_eV": 4.33, "layer_magnetic_order": "none", "layer_thickness_between_outermost_nuclei_Å": 5.56, "layer_strain_when_freed_percent": {"least": -1.0, "greatest": -0.3}, "layer_spacing_in_the_crystal_Å": 7.02, "shortest_contact_between_layers_Å": 3.65}, "ground_state": {"method": "r²SCAN+rVV10", "program": "dft", "energy_above_hull_meV_per_atom": 1, "magnetic_order": "none"}, "notes_on_the_results": {"notes": ["The layer's gap comes out indirect, with its valence top at k = (0.5, 0) and its conduction bottom at Γ, but by under 0.1 eV, too little for the method to settle.", "In HSE06, by the DFT code, at the same positions and without spin–orbit coupling, the layer's gap is 2.66 eV, direct or nearly so. The crystal's gap in HSE06 is 2.17 eV."]}, "run_times": {"this_property": ["r²SCAN+rVV10 single point, 7 runs (12 atoms, 4×4×4 k-mesh): 6 to 11 s each on 16 vCPUs (AMD EPYC), summing to 59 s.", "r²SCAN+rVV10 single point, 2 runs (12 atoms, 16 k-points, cell with vacuum): 18 to 23 s each on 4 vCPUs (AMD EPYC).", "r²SCAN+rVV10 relaxation in a fixed cell, 5 runs (12 atoms, 16 k-points, cell with vacuum): from 12 s (5 steps) to 17 s (6 steps) on 16 vCPUs (AMD EPYC), summing to 74 s.", "r²SCAN+rVV10 single point with band energies, 3 runs (12 atoms, 16 k-points, cell with vacuum): from 14 s (bands at 34 k-points) to 19 s (bands at 58 k-points) on 16 vCPUs (AMD EPYC), summing to 52 s.", "HSE06 single point with band energies (12 atoms, 9 k-points, bands at 4 k-points, cell with vacuum): 31 s on 32 vCPUs (AMD EPYC).", "HSE06 single point with band energies (12 atoms, 36 k-points, bands at 5 k-points): 31 s on 16 vCPUs (AMD EPYC).", "Together these used 77 vCPU-minutes."]}}